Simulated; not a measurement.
{"formula": "Ag2HfF6", "space_group": "P-62m", "property": "lattice thermal conductivity", "of": {"temperature_K": 600}, "method": {"name": "the phonons' Boltzmann equation with three-phonon, four-phonon and isotope scattering, and wave-like tunnelling between branches, on forces from r²SCAN", "program": "The DFT code, phono3py 4.13 and FourPhonon 1.3, with our own scripts for the force constants", "known_error": "In our tests near 300 K, some in PBEsol, crystals that were too anharmonic for this method or had imaginary modes came out at 0.3 to 4 times the measured value."}, "notes": ["The crystal is taken as perfectly ordered, and any mixing of its elements on one kind of site, as in a solid solution, would usually lower the conductivity, and greatly if their masses differ widely.", "An element's sites are numbered in the order in which the structure lists them.", "Wavevectors q are in the reciprocal axes of the conventional cell.", "The values leave out spin–orbit coupling.", "The remaining notes are on the crystal's structure and ground state.", "r²SCAN puts Cu's and Ag's filled d levels too high, so such a compound's gap is typically 1 to 2 eV too narrow, and can close.", "With spin–orbit coupling a gap in r²SCAN is usually too narrow, so it needn't be nearer the real one than the gap without."], "caution": "Some of these results are doubtful; see the notes after them.", "structure": {"cell": {"a": 6.143, "c": 3.411}, "sites": [["Ag", "2c", "1/3", "2/3", 0], ["Hf", "1b", 0, 0, 0.5], ["F", "3f", 0.2279, 0, 0], ["F", "3g", 0.664, 0, 0.5]], "relaxed_in": "r²SCAN", "starting_structure": "a calculated one, made by putting other elements into a structure from the Materials Project or the Crystallography Open Database and relaxing it with the learned potential PET-OMat"}, "values": {"conductivity_W_per_m_K": null}, "ground_state": {"method": "r²SCAN", "program": "dft", "energy_above_hull_meV_per_atom": 15, "magnetic_order": "none"}, "notes_on_the_results": {"notes": ["The conductivity isn't settled, since at 600 K the calculated widths of its phonons are on average 16.3% of their frequencies, counting none as over 100%, and we trust this perturbation theory only up to 8%. The fitted force constants give no imaginary phonon.", "The solution itself came to 1.11 W/(m K), as a mean over directions. That and the figures below may be far off, and count as no values. In our tests, crystals that were too anharmonic mostly came out at 0.4 to 0.9 times their measured conductivities, but CuI at 4 times. The force constants were fitted to the forces in 100 randomly displaced supercells, with Born charges found by perturbation theory with r²SCAN.", "By direction, the solution came to 0.81 W/(m K) in the plane of a and b, and 1.73 along c.", "The heat capacity is 3.22 MJ/(m³ K). In displacements as large as classical thermal motion's, the cubic forces are 25% of the harmonic ones. The strongest bonds set that figure, which says little of a loosely held atom. Over all the modes, most of which carry little heat, the phonons' widths are on average 16.3% of their frequencies. Four-phonon collisions make 35% of the scattering of those that carry the heat.", "Half of the heat is carried by phonons below 79 cm⁻¹, and nine tenths below 271, in a spectrum that reaches 508 and whose widest gap runs from 474 to 502. Half is carried by free paths of over 0.90 nm, in modes that hold 4.5% of the heat capacity. Half is carried by phonons that are faster than 2.0 km/s, and half by those that live longer than 0.43 ps. These medians follow whichever modes still carry the heat, so more scattering can raise them. Those figures are of the mean over directions. In the worst one, half of the heat is carried by modes that hold 0.34% of the heat capacity, and the carriers' velocities have a median component that way of 1.3 km/s, and their lifetimes a median of 1.5 ps. In the best, those are 5.8%, 2.2 km/s and 0.22 ps.", "By frequency, in steps of 50 cm⁻¹ from zero, the shares of the heat are 37, 22, 10, 10, 10, 2, 4 and 3%, with 2% above 400. By branch, counted from the lowest at each wavevector, the first 6 carry 11, 15, 15, 8, 6 and 4%, and the other 21 together 41%.", "These are the 8 modes with the largest shares of the heat on this mesh of 1,215 wavevectors, each with its number of equivalent wavevectors, its frequency, speed and lifetime, and their joint share: branch 3 at q = (1/9, 0, 0), ×6, 28 cm⁻¹, 3.9 km/s, 7.7 ps, 6.9%; branch 2 at q = (1/9, 0, 1/15), ×12, 21 cm⁻¹, 2.0 km/s, 6.6 ps, 2.8%; branch 2 at q = (1/9, 0, 0), ×6, 10 cm⁻¹, 1.5 km/s, 17 ps, 2.2%; branch 3 at q = (1/9, 0, 1/15), ×12, 35 cm⁻¹, 3.4 km/s, 1.8 ps, 2.1%; branch 1 at q = (1/9, 0, 1/15), ×12, 14 cm⁻¹, 1.5 km/s, 5.9 ps, 1.3%; branch 6 at q = (1/3, 2/9, 2/15), ×24, 81 cm⁻¹, 3.7 km/s, 0.64 ps, 1.3%; branch 1 at q = (1/9, 0, 0), ×6, 10 cm⁻¹, 1.4 km/s, 11 ps, 1.2%; branch 2 at q = (1/9, 1/9, 1/15), ×12, 27 cm⁻¹, 2.1 km/s, 2.7 ps, 1.0%. The modes nearest Γ also stand for the longer waves that the mesh misses, so their shares, and those of the lowest frequencies, depend on the mesh. The four-phonon rates are sampled at random, so the lifetime and share of a mode that is scattered mostly that way can be far off.", "It would be 32% higher without four-phonon scattering, the same with one isotope of each element, and 1% lower by relaxation times, which treat every collision as resisting the flow. Tunnelling between modes gives 49% of it, or 0.55 W/(m K), which is left out of the shares of the heat above. Our own correction for the longest sound waves, which phono3py's mesh samples poorly, gives 4% of the conductivity. In grains of 100 nm, whose walls scatter every phonon, it is 1.08 W/(m K), or 97% as much. Of the heat in those grains, tunnelling aside, half is carried below 81 cm⁻¹ and nine tenths below 280, and the lowest three branches carry 38%. With the bulk crystal's tunnelling, the conductivity within such a grain is 0.77 W/(m K) along a, 0.77 along b and 1.71 along c. Tunnelling isn't calculated again for the mean values without four-phonon scattering, with one isotope of each element and in grains, but is held at 0.55 W/(m K).", "By the fitted force constants, the lowest optical mode at Γ is 45 cm⁻¹, moving the atoms mostly along c, with 100% of its kinetic energy on Ag; and the lowest mode of the waves that double the cell, at M, is 33 cm⁻¹, moving the atoms mostly along c, with 44% of its kinetic energy on Hf, 31% on Ag and 25% on F (13% on F1 and 12% on F2). Under 40 cm⁻¹ the fit can be off by tens of cm⁻¹, and can hide a weak instability.", "At 600 K its phonons are strongly damped. Heat then also shifts their frequencies, which is left out, and can change the value by a third or more.", "A separate calculation of its harmonic spectrum, by frozen waves, found no imaginary mode at its own wavevectors.", "The remaining notes are on the crystal's structure and ground state.", "The crystal lies 15 meV per atom above another structure of this formula, one built by analogy with a form of K₂HfF₆, in space group C2/c."]}, "run_times": {"this_property": ["Drawing of randomly displaced supercells: 1 s on 4 vCPUs (AMD EPYC).", "r²SCAN single point, 104 runs: from 9 s (27 atoms, 2×2×2 k-mesh) to 30 s (45 atoms, 2×2×2 k-mesh) on 4 vCPUs (AMD EPYC), summing to 32 min.", "r²SCAN DFPT permittivity and Born charges with their ground state (9 atoms, 112 k-points, further k-points of its own for the field's response): 37 s on 4 vCPUs (AMD EPYC).", "phono3py and FourPhonon, phonon Boltzmann transport with three-phonon scattering and randomly sampled four-phonon processes, after a fit of force constants to given forces (9 atoms, 1,215 three-phonon q-points): 3.5 min on 16 vCPUs (AMD EPYC).", "Together these used 3.1 vCPU-hours."]}}